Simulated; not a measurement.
{"film": "amorphous In–Ga–Zn oxide (In:Ga:Zn = 2:1:2)", "defect": "two H in an oxygen vacancy", "method": "Plane-wave PAW DFT in VASP 6.6.1, with the potentials In_d, Ga_d_GW, Zn, O and H, at 450 eV, in a periodic amorphous cell of about 72 metal atoms, made self-consistent at the one k-point (¼, ¼, ¼). Each run begins with a rough one in PBEsol, which in a charged cell gives a BRMIX warning, as it starts from neutral atoms. Every run is a single point at a structure that r²SCAN relaxed in our DFT code, in a cell that a learned potential had quenched. A defect's structure is a minimum from a search about one site. It needn't be the lowest there, nor its charge the stable one. The cell has one defect for about 100 O, and a uniform background cancels any charge. Its O are matched to the perfect film's by the least movement, which also names any vacant site, and a distance from the defect is from the nearest of that site and its H. r²SCAN and LAK are meta-GGAs, and HSE06 is a screened hybrid. A quadrupole coupling, as NMR sees it, is C_Q = eQV_zz/h, where V_zz is the largest principal value in size of the electric field gradient at the nucleus, with the atoms at rest and no spin. η is that tensor's asymmetry, from 0 to 1, and near 1 the sign of C_Q means little. Q is 2.85783 for ²H, −25.58 for ¹⁷O, 772 for ¹¹⁵In, 107 for ⁷¹Ga and 122 for ⁶⁷Zn, in mb (Pyykkö, Mol. Phys. 116, 1328, 2018), the last good to 8%. The cores are frozen, so their polarisation is left out. The atoms described are any H, any hydroxyl's O, the nearest metal to any H on metal and, where electrons are trapped, the nearby metal or pair of metals whose spheres gain most s electrons in r²SCAN. Beside an H, those must also match the metals that hold the electrons in our DFT code. If that leaves no O or no metal, the most changed one is added, which is that within 4 Å whose 1s level the defect moves most, up or down. In, Ga and Zn count as bonded to O within 2.65, 2.35 and 2.5 Å, and to H within 2.45, 2.2 and 2.25, and H to O within 1.3.", "film's_making": "The film is modelled by 7 cubic, periodic and stoichiometric cells of 161 atoms, with no surface and no hydrogen of their own. A learned potential cooled each from a melt, at 10 K/ps from 1,900 to 700 K, at no pressure. 1 more of this film's cells was dropped for beginning to crystallise. r²SCAN relaxed the cells to zero pressure, though a cube keeps a shear stress of about 1 GPa, and aged them: it put a vacancy (neutral, and +2) or a proton at each O, or a hydride beside each metal atom, relaxed, undid that and relaxed again, and kept any form that was over 0.04 eV lower with no O–O or metal–metal bond. A wider search can still find lower ones. A sputtered or ALD film isn't made so, and its structure may differ.", "known_errors": "Against PySCF's r²SCAN with all electrons in 11 small molecules, the gradients at In, Ga and Zn were on average 10 to 12% too small with the usual potentials, and 2 to 4% with semicore ones, which free the next s and p shells. With either they were about 4% too small at O, and 3% too large at H. In four cells of amorphous InGaZnO₄, semicore potentials raised In's by 10%, Ga's by 9% and Zn's by 4%. No value here is corrected for that. In five defects' cells with the usual potentials, a cutoff of 600 eV or four k-points moved an element's in r²SCAN by under 1% on average. No larger cell was tried, and no second code has repeated a film.", "lab_check": "Against seven measured couplings of Zn, Ga and O in crystalline oxides and hydroxides, r²SCAN's median miss was 20%, which misses our bar of 15%, LAK's 20% and HSE06's 18%. r²SCAN's were 20 to 26% too small at three Ga, 43% at the one Zn, and up to 17% too large at three O. With semicore potentials, which we tried afterwards, its median miss was 18%. We found none at In or H, or in a film.", "series": "Quadrupole couplings: pairs of H in oxygen vacancies in amorphous In–Ga–Zn oxide (In:Ga:Zn = 2:1:2)", "cell": {"name": "cell 7, site 105", "atoms_with_no_defect": "In28 Ga14 Zn28 O91", "side_Å": 12.69, "film's_density_g/cm³": 6.03}, "charge": "+2", "hydrogen_is": "one H on metal and a hydroxyl", "metals_about_the_vacant_site_in_the_perfect_film": "In2Zn", "atoms_within_4_Å_of_the_defect_or_described_below,_by_their_numbers_in_this_cell,_xyz_in_Å": "the vacant site: 0.13 0.51 -0.16; H 160: 0.00 0.00 0.00; H 161: -2.90 -1.81 -1.87; O 154: -2.71 -0.94 -2.25; In 3: -1.01 -0.06 -1.42; O 111: -2.96 -3.10 -0.18; O 85: -3.01 -3.75 -2.96; Zn 42: -1.43 0.49 1.79; O 145: 1.64 2.39 -0.43; O 157: 2.12 -1.40 0.39; Zn 43: -4.16 -0.01 -3.32; O 102: -1.68 1.96 -1.47; Zn 54: -0.09 3.06 -0.91; Zn 45: 0.86 -1.74 1.97; Zn 68: -4.33 -4.13 -1.35; O 153: -2.75 -0.04 0.48; In 0: 2.91 0.64 -0.51; O 151: -0.11 -0.34 2.79; Ga 29: -3.48 -1.68 0.95; O 84: 0.36 -1.99 -2.09; In 22: -0.74 -3.78 -3.10; In 10: -3.50 -2.86 -4.85; Ga 39: 1.24 -2.94 -0.72; Zn 46: -1.37 -0.83 -4.60; O 73: -3.34 -0.64 -4.90; O 144: 0.10 -3.20 0.82; O 80: -0.21 0.23 -3.44; O 127: -1.80 2.34 1.89; Ga 28: -1.53 -4.27 0.01; O 113: -6.03 -0.62 -2.70; O 116: -6.11 -3.11 -1.63; O 123: 2.68 0.19 -2.52; Ga 36: 1.31 -0.80 -3.20; Zn 62: -6.15 -1.17 -0.64; O 75: -1.11 -2.75 -4.89; O 117: -5.29 -1.77 0.97; Zn 59: -0.50 3.76 1.67; Ga 33: 2.64 3.25 1.01; O 125: 3.57 1.62 1.30; O 79: -0.11 -4.47 -1.24; In 23: -3.57 1.79 -0.50; Ga 41: 6.12 -2.38 -3.28", "about_this_form": ["This form is a minimum in r²SCAN, but not in HSE06. Relaxing it in HSE06 in our DFT code led to another structure, with a move of 0.8 Å and a formation energy about 0.3 eV lower. All values here, HSE06's included, are at r²SCAN's structure.", "The film doesn't go back once this defect is undone, so its changes include a lasting rearrangement."], "nuclei": [{"nucleus": "²H of atom 160", "is": "an H on metal", "neighbours_(and_how_many_O_each_metal_has)": "In at 1.75 Å (5 O); nearest O at 2.57 and 2.79 Å", "C_Q_MHz": {"r²SCAN": 0.055, "LAK": 0.057, "HSE06": 0.055}, "η": {"r²SCAN": 0.14, "LAK": 0.15, "HSE06": 0.15}}, {"nucleus": "²H of atom 161", "is": "a hydroxyl's H", "neighbours_(and_how_many_O_each_metal_has)": "nearest O at 0.973 and 2.12 Å; its O has Zn at 2.03 Å (4 O), In at 2.08 Å (5 O)", "C_Q_MHz": {"r²SCAN": 0.27, "LAK": 0.27, "HSE06": 0.272}, "η": {"r²SCAN": 0.08, "LAK": 0.08, "HSE06": 0.08}}, {"nucleus": "¹⁷O of atom 154", "is": "a hydroxyl's O", "neighbours_(and_how_many_O_each_metal_has)": "Zn at 2.03 Å (4 O), In at 2.08 Å (5 O); H at 0.973 Å", "from_the_defect_Å": 0.97, "in_the_perfect_film": "Zn at 1.92 Å (4 O), Zn at 2.00 Å (4 O), In at 2.05 Å (6 O)", "moved_from_there_Å": 0.42, "in_the_perfect_film_in_r²SCAN": {"C_Q_MHz": 5.08, "η": 0.84}, "C_Q_MHz": {"r²SCAN": 6.44, "LAK": 6.37, "HSE06": 6.57}, "η": {"r²SCAN": 0.87, "LAK": 0.96, "HSE06": 0.85}}, {"nucleus": "¹¹⁵In of atom 3", "is": "the nearest metal to an H on metal", "neighbours": "O at 2.08, 2.13, 2.20, 2.46 and 2.57 Å; H at 1.75 Å; nearest metal Ga at 3.02 Å", "from_the_defect_Å": 1.75, "in_the_perfect_film": "O at 2.05, 2.09, 2.15, 2.25, 2.40 and 2.48 Å; nearest metal Ga at 3.10 Å", "moved_from_there_Å": 0.34, "in_the_perfect_film_in_r²SCAN": {"C_Q_MHz": -308, "η": 0.21}, "C_Q_MHz": {"r²SCAN": -390, "LAK": -385, "HSE06": -408}, "η": {"r²SCAN": 0.27, "LAK": 0.27, "HSE06": 0.27}}], "other_atoms_within_4_Å": {"columns": "the atom (and its neighbours), its distance from the defect in Å, C_Q in MHz in the perfect film in r²SCAN, the same here in r²SCAN, LAK and HSE06, and η here in r²SCAN", "rows": ["O 111 (Ga2Zn) 2.12 4.87 4.57 4.32 4.72 0.63", "O 85 (In3Zn) 2.23 -1.99 2.40 2.32 2.47 0.28", "Zn 42 (3 O, was 4 O) 2.34 18.8 51.3 51.9 51.9 0.35", "O 145 (InGaZn, was In2GaZn) 2.43 -2.19 4.50 4.13 4.74 0.66", "O 157 (InGa2Zn) 2.57 -1.93 1.86 1.74 1.99 0.83", "Zn 43 (4 O) 2.64 26.8 -25.0 -25.3 -26.0 0.18", "O 102 (In2Zn2) 2.67 -1.71 2.51 2.33 2.67 0.49", "Zn 54 (4 O) 2.67 -18.6 -18.4 -18.7 -19.2 0.62", "Zn 45 (4 O) 2.77 -19.3 -22.4 -22.5 -23.5 0.55", "Zn 68 (4 O) 2.78 8.0 12.2 12.6 -12.5 0.99", "O 153 (In2GaZn) 2.79 -3.16 3.84 3.54 4.00 0.90", "In 0 (6 O, was 5 O) 2.81 127 320 316 335 0.44", "O 151 (InZn2) 2.81 5.00 5.41 4.91 5.64 0.25", "Ga 29 (4 O) 2.88 -9.8 -9.1 -9.1 -9.5 0.78", "O 84 (In2Ga2) 2.90 1.93 2.52 2.39 2.61 0.52", "In 22 (6 O) 3.17 -218 -261 -259 -274 0.34", "In 10 (6 O) 3.21 145 -125 -123 -131 0.93", "Ga 39 (5 O) 3.27 -18.4 20.0 20.3 20.9 0.98", "Zn 46 (4 O) 3.28 10.2 10.8 11.0 11.3 1.00", "O 73 (In2Zn2) 3.29 -3.04 2.82 2.66 -3.01 0.99", "O 144 (Ga2Zn2) 3.31 1.66 1.81 1.84 1.79 0.31", "O 80 (InGaZn2) 3.32 1.65 1.73 1.65 1.82 0.42", "O 127 (GaZn2, was InGaZn2) 3.36 -1.76 3.25 2.96 3.44 0.29", "Ga 28 (5 O) 3.38 21.8 18.1 18.5 18.7 0.60", "O 113 (Ga2Zn2) 3.45 -4.20 -3.23 -3.00 -3.44 0.81", "O 116 (GaZn3) 3.47 3.41 2.49 2.40 2.55 0.47", "O 123 (In2Ga) 3.49 5.66 5.36 4.91 5.65 0.41", "Ga 36 (4 O) 3.52 15.2 14.7 14.7 15.3 0.15", "Zn 62 (5 O) 3.54 10.8 16.9 17.2 17.1 0.91", "O 75 (In3Zn) 3.64 -1.20 1.24 1.16 1.36 0.52", "O 117 (InGaZn) 3.72 5.44 5.66 5.24 5.91 0.48", "Zn 59 (4 O) 3.79 29.7 26.6 26.9 27.3 0.84", "Ga 33 (5 O) 3.90 -14.5 -17.3 -17.5 -18.0 0.08", "O 125 (In2GaZn) 3.90 2.82 -1.50 -1.37 -1.54 0.16", "O 79 (In2Ga2) 3.90 -1.99 1.46 1.49 -1.47 0.94", "In 23 (5 O) 3.91 316 352 348 371 0.45", "Ga 41 (4 O) 3.98 16.5 21.2 21.1 22.1 0.14"]}, "run_times": ["r²SCAN ground state, with core levels and field gradients, in VASP, 2 runs (161 to 162 atoms): 686 to 729 s each on 16 vCPUs (AMD EPYC).", "LAK ground state, with core levels and field gradients, in VASP (162 atoms): 709 s on 16 vCPUs (Intel Xeon).", "HSE06 ground state, with core levels and field gradients, in VASP (162 atoms): 3,916 s on 16 vCPUs (AMD EPYC)."]}